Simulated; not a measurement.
{"title": "A matched pair for the selective deposition of Al: AlHMe₂, with aniline as the inhibitor, on TiN(100) and on Si₃N₄", "precursor": "AlHMe₂ [hydridodimethylaluminium]", "inhibitor": "aniline", "co-reactant": "H₂ [hydrogen]", "series": ["Selective deposition: each precursor, after aniline, on two surfaces. The first is bare TiN(100), and the second is amorphous Si₃N₄ with 4.3 NH₂ and 4.3 NH per nm²"], "method": "Plane-wave PAW DFT, on periodic slabs. Learned potentials quenched any glass and proposed the poses and paths, and r²SCAN+rVV10 refined the lowest, so it gives the structures, bond lengths and charges. The other functionals' energies are single points on those structures, with hybrids only where the slab has a gap. A lower pose or path may exist, and only a few sorts of first reaction were searched. On a layer those were up to three sorts at what is left of the surface, and one attack on the inhibitor.", "known_errors": "Such calculations failed our test of whether they predict a measured selectivity. A kinetic rule, which we fixed beforehand, turned their energies into a call of growth on one surface, on the other, or with no selectivity. It was right for 22 of 50 published cases (44%), where always saying “no selectivity” is right for 25. Of the 25 selective cases it got 6 and had 3 backwards, and it called 9 of the other 25 selective. Where all the functionals agreed it was right for 19 of 38. On 24 further cases it got 11, as does that same guess. This tests the slabs, the energies and that rule together, and says nothing of any one energy's accuracy. The simpler comparisons of rates that are given here weren't tested themselves, and neither they nor the methods' agreement should be read as a forecast of whether or where a film grows. Each surface is one small, ideal patch, which is taken to stay as it is. A rate is that of the most reactive site that was found, however scarce, so a face with few such sites can seem as reactive as one with many. Steps, grain boundaries, dirt, later reactions, the precursor's decomposition in the gas and the growth of nuclei are left out, so a ratio of first steps' rates isn't a film's selectivity. This method's transition states missed our check against measurements: r²SCAN+rVV10 put 18 of 19, mostly of small molecules on silicon and metals, lower against the gas than experiments do, and was off by 0.38 eV on average (76% of their mean size, or 3.7 decades in a rate at 250 °C), and rev-vdW-DF2 by 0.30 eV (59%). A second check judged r²SCAN+rVV10's mean errors by pass marks that we fixed beforehand. Its measurements are mostly of small molecules, and its desorptions mostly of weakly bound ones, near 200 K. The 55 free-energy barriers to desorption from metals were 22% off, mostly too high, which passes, but is no better than guessing one value for all (rev-vdW-DF2 was 30% off, mostly too low, and misses). Without Au and Ag r²SCAN+rVV10's error is 32%, which would miss. The 31 on bare oxides and graphite were 18% off, which passes (rev-vdW-DF2 was 29% off, and misses). The 20 prefactors of desorption were 1.5 decades off, mostly too high, which only just passes, but is no better than guessing one value for all. The 16 free-energy barriers to a first reaction on metals were 26% off, mostly too low, which misses (rev-vdW-DF2 was 26% off, mostly too low, and misses). The 14 free-energy barriers to a layer's decomposition on metals were 51% off, mostly too high, which misses, and is no better than guessing one value for all (rev-vdW-DF2 was 50% off, and misses). The worst was four times too high, in a perfect layer that left its fragments no free site, and 3 more layers gave no value. The 10 chances that a precursor reacts at a collision were 4.2 decades off, too high in 8, which misses, and is no better than guessing one value for all (rev-vdW-DF2 was 4.0 decades off, too high in 8, and misses). About half of those references are our estimates from the dose that saturates a face, whereas the calculation is for its best site. The 12 chances that H₂ or CH₄ reacts at a collision with a metal were 1.6 decades off, too high in 12, which passes (rev-vdW-DF2 was 1.0 decades off, too high in 10, and passes). The 43 full layers' densities were 27% off, which misses. On metals the outcome was right for 42 of 43 molecules that react on heating, and 18 of 27 that leave whole, which misses. Another 5 of its slowest cases hadn't ended. No rate was checked for a precursor of Mo, Ru or Hf, on a native oxide, or for any precursor on a layer. The Si₃N₄ slab isn't in its lowest form. The values here count from the slab as it was prepared, unless they say otherwise.", "definitions": "Energies are electronic ones, in eV, with no zero-point term. A binding energy, a top and a reaction energy count from the surface and the molecule apart, and are negative where they lie lower. A reaction's top is its highest saddle, or what stands in for one, and its products may lie higher still. Its barrier is that top above the whole molecule's bound state, as it's given. No barrier was searched between that state and the gas or a path's start, so the desorption barrier is taken as the binding's size. A reaction's values are those of the site where its path was followed, and its product may lie lower at another. A table of the fastest reaction's rates takes each method's own fastest at each temperature. But on a layer each reaction's way in from the gas was followed too, and gives the top where it's the harder step. A layer's loss counts from the intact layer, with any co-reactant apart. It's that of one of the better-held molecules, so a weaker one may go sooner, and the last ones later. A method that has no value for it is given r²SCAN+rVV10's in the fates. Those and the uptakes are a freshly dosed layer's, before any co-reactant. A star marks what is bound to the surface, and ·H a molecule or ligand that has taken up a hydrogen.", "rates": {"about": "Rates are by transition-state theory, from each named method's energies on r²SCAN+rVV10's structures, with a value for each temperature. The spread is the range of the methods' logarithms. rev-vdW-DF2 and optB88-vdW are close kin, so their agreement shows little. Gases are ideal, with their translation, rigid rotation, symmetry number and spin. Calculated vibrations are r²SCAN+rVV10's harmonic ones, of the whole molecule and of the surface's light atoms that it engages. A small imaginary one counts as real, and any under 50 cm⁻¹ is raised to that. Vibrations from the clean face are r²SCAN+rVV10's harmonic ones for the same sort of state without the inhibitor, so they leave out any entropy that crowding takes. Estimated vibrations come from a rule of ours, which turns a gas's rigid motions into soft vibrations and is fitted to calculated ones, so their prefactors are only typical ones. On 919 calculated states, most of them outside that fit, it misses the free energy's thermal part by 12% on average (about 13-fold in a rate at 280 °C), and by far more with bulky ligands, so it's shifted to match a like calculated state where there is one. Every site is taken to cover 0.2 nm², to match the calculated one, to ignore its neighbours and to trap each molecule that strikes it while it's empty. Desorption follows from that by detailed balance. “At once” marks a constant over kT/h, about 10¹³ s⁻¹, where this theory fails and no spread is given. A reaction's rate is how fast an unreacted site is converted for good, if that were its only reaction. A product can fall back until its by-product leaves, or until a further step uses it up, which is assumed to take a second. Only the time that a site spends unreacted is counted, so a rate can exceed that step's. A layer's group that leaves as a molecule counts as lost only once it's in the gas. An H atom that splits off an arriving molecule on a metal is assumed not to return. The rate includes the wait for a molecule, so it can't exceed the collisions, and methods that all reach that limit may still differ on the barrier. Tunnelling, other conformers and a weakly bound molecule's free gliding are left out, so the spread isn't the whole error. These are single steps on an ideal face, and not rates of growth.", "celsius": [150, 250, 350], "pressures_Pa": {"precursor": 10, "inhibitor": 100, "co-reactant": 100}}, "surfaces": {"TiN(100)": {"is": "bare TiN(100)", "work_function_eV": {"r²SCAN+rVV10": 2.79}}, "Si₃N₄": {"is": "amorphous Si₃N₄ with 4.3 NH₂ and 4.3 NH per nm²", "note": "This is one patch of 1.2 nm² of one glass, whose sites differ from each other and from other patches'. Its top has tetrahedra that share an edge, which may be unusually reactive.", "slab's_band_edges_from_the_vacuum_eV": {"r²SCAN+rVV10": {"highest_filled": -4.53, "lowest_empty": -0.76}, "HSE06-D3(BJ)": {"highest_filled": -5.15, "lowest_empty": -0.75}}}}, "precursor_on_the_clean_surfaces": {"TiN(100)": {"cell": "1.16 nm², 104 atoms before the gas, 3×3 k-points and 510 eV", "whole_molecule": {"held_by": "1 bond between its Al and the face's N and 1 bond between its H and the face's Ti", "shortest_distances_Å": {"its Al to the face's N": 1.91, "its H to the face's Ti": 1.95}, "its_most_stretched_bond": "Al–H, by 6%", "bader_charge_of_the_bound_molecule_e": 0.07, "binding_energy_eV": {"r²SCAN+rVV10": -2.58, "rev-vdW-DF2": -2.23, "optB88-vdW": -2.31, "spread": "0.35 eV (14%)"}, "vibrations": "calculated", "desorption": {"log10_prefactor_per_second_at_250_C": 19.1, "log10_rate_constant_per_second": {"r²SCAN+rVV10": [-10.3, -4.6, -0.8], "rev-vdW-DF2": [-6.0, -1.2, 2.0], "optB88-vdW": [-7.0, -2.0, 1.3], "spread": [4.3, 3.4, 2.8]}}}, "fastest_reaction_by_r²SCAN+rVV10_at_250_C": {"equation": "AlHMe₂ → C₂H₆Al* + H*, by C–H scission, on the face's metal atoms", "doubts": ["Some of these results are doubtful; see the notes after them."], "sort": "scission of one of its C–H bonds on the face's metal atoms", "lengths_at_its_top_Å": {"C–H, parting": 1.79}, "bader_charge_of_the_gas's_atoms_at_its_end_e": -0.86, "reaction_energy_eV": {"r²SCAN+rVV10": -1.52, "rev-vdW-DF2": -0.99, "optB88-vdW": -1.16, "spread": "0.53 eV (35%)"}, "vibrations": "calculated", "log10_prefactor_per_second_at_250_C": 12.5, "notes_on_the_results": {"doubts": ["By r²SCAN+rVV10 at 250 °C its H could return within a second, so its rate holds only if that H is carried off."]}}, "other_reactions": [{"equation": "AlHMe₂ → C₂H₆Al* + H*, by C–H scission, with the H going to the face's N", "r²SCAN+rVV10": {"reaction_energy_eV": -1.17}, "notes_on_the_results": {"doubts": ["At 250 °C its product mostly falls back."]}}, {"equation": "AlHMe₂ → AlMe₂* + H*", "r²SCAN+rVV10": {"reaction_energy_eV": -1.1}, "notes_on_the_results": {"doubts": ["At 250 °C its product mostly falls back."]}}]}, "Si₃N₄": {"cell": "1.16 nm², 105 atoms before the gas, 1×1 k-points and 510 eV", "whole_molecule": {"held_by": "1 bond between its Al and the face's N", "shortest_distances_Å": {"its Al to the face's N": 2.03}, "bader_charge_of_the_bound_molecule_e": 0.01, "binding_energy_eV": {"r²SCAN+rVV10": -1.87, "rev-vdW-DF2": -1.7, "optB88-vdW": -1.84, "HSE06-D3(BJ)": -1.98, "ωB97M-V": -1.88, "spread": "0.28 eV (15%)"}, "vibrations": "calculated", "desorption": {"log10_prefactor_per_second_at_250_C": 18.8, "log10_rate_constant_per_second": {"r²SCAN+rVV10": [-2.0, 2.0], "rev-vdW-DF2": [0.0, 6.0], "optB88-vdW": [-1.6, 2.3, 4.9], "HSE06-D3(BJ)": [-3.3, 0.9, 3.8], "ωB97M-V": [-2.1, 1.9, 4.6]}}}, "fastest_reaction_by_r²SCAN+rVV10_at_250_C": {"equation": "N–H* + AlHMe₂ → N–AlMe₂* + H₂", "sort": "exchange of its H with the face's N–H", "lengths_at_its_top_Å": {"N–H, parting": 1.41, "Al–H, parting": 1.77, "H–H, forming": 0.95, "Al–N, forming": 1.84}, "reaction_energy_with_the_by_product_in_the_gas_eV": {"r²SCAN+rVV10": -2.1, "rev-vdW-DF2": -1.93, "optB88-vdW": -2.04, "HSE06-D3(BJ)": -2.11, "ωB97M-V": -2.03, "spread": "0.18 eV (9%)"}, "desorption_barrier_of_the_by_product_eV": "The products lie under 0.1 eV higher apart than where the path ended, which may be a strained state.", "vibrations": "calculated", "log10_prefactor_per_second_at_250_C": 13.0}, "other_reactions": [{"equation": "N–H* + AlHMe₂ → N–AlHMe* + CH₄", "r²SCAN+rVV10": {"reaction_energy_with_the_by_product_in_the_gas_eV": -1.98}}]}}, "inhibitor_on_the_clean_surfaces": {"TiN(100)": {"cell": "1.16 nm², 104 atoms before the gas, 3×3 k-points and 510 eV", "whole_molecule": {"held_by": "1 bond between its N and the face's Ti", "shortest_distances_Å": {"its N to the face's Ti": 2.37}, "bader_charge_of_the_bound_molecule_e": -0.05, "binding_energy_eV": {"r²SCAN+rVV10": -1.35, "rev-vdW-DF2": -1.16, "optB88-vdW": -1.31, "spread": "0.19 eV (14%)"}, "vibrations": "calculated", "desorption": {"log10_prefactor_per_second_at_250_C": 17.6, "log10_rate_constant_per_second": {"r²SCAN+rVV10": [2.8, 5.7, 7.6], "rev-vdW-DF2": [5.0, 7.5, 9.1], "optB88-vdW": [3.2, 6.0, 7.9], "spread": [2.2, 1.8, 1.5]}}}, "fastest_reaction_by_r²SCAN+rVV10_at_250_C": {"equation": "aniline → NHPh* + H*, by N–H scission, with the H going to the face's N", "doubts": ["Some of these results are doubtful; see the notes after them."], "sort": "scission of its N–H bond at the face's N", "lengths_at_its_top_Å": {"N–H, parting": 1.37, "H–N, forming": 1.25}, "bader_charge_of_the_gas's_atoms_at_its_end_e": -0.31, "vibrations": "calculated and estimated", "log10_prefactor_per_second_at_250_C": 12.7, "notes_on_the_results": {"doubts": ["By r²SCAN+rVV10 at 250 °C its H could return within a second, so its rate holds only if that H is carried off."]}}, "other_reactions": [{"equation": "aniline → C₆H₆N* + H*, by C–H scission, on the face's metal atoms", "doubts": ["Some of these results are doubtful; see the notes after them."], "notes_on_the_results": {"doubts": ["Its reaction energy is that of a lower form of the product, to which no way was calculated."]}}, {"equation": "aniline → C₆H₆N* + H*, by C–H scission, with the H going to the face's N", "notes_on_the_results": {"doubts": ["At 250 °C its product mostly falls back."]}}]}, "Si₃N₄": {"cell": "1.16 nm², 105 atoms before the gas, 1×1 k-points and 510 eV", "whole_molecule": {"held_by": "1 hydrogen bond between its H and the face's N", "shortest_distances_Å": {"its H to the face's N": 2.11}, "bader_charge_of_the_bound_molecule_e": -0.02, "binding_energy_eV": {"r²SCAN+rVV10": -0.89, "rev-vdW-DF2": -0.82, "optB88-vdW": -0.97, "HSE06-D3(BJ)": -0.98, "ωB97M-V": -0.91, "spread": "0.16 eV (18%)"}, "vibrations": "calculated", "desorption": {"log10_prefactor_per_second_at_250_C": 17.1, "log10_rate_constant_per_second": {"r²SCAN+rVV10": [7.8, 9.6, 10.8], "rev-vdW-DF2": [8.7, 10.3, 11.4], "optB88-vdW": [6.8, 8.8, 10.1], "HSE06-D3(BJ)": [6.8, 8.8, 10.1], "ωB97M-V": [7.6, 9.4, 10.7], "spread": [1.9, 1.5, 1.3]}}}, "fastest_reaction_by_r²SCAN+rVV10_at_250_C": {"equation": "aniline → NHPh* + H*, by N–H scission, opening one of the face's Si–N bonds", "sort": "scission of its N–H bond", "lengths_at_its_top_Å": {"N–H, parting": 1.36, "N–Si, parting": 1.89, "H–N, forming": 1.26, "N–Si, forming": 2.05}, "bader_charge_of_the_gas's_atoms_at_its_end_e": -0.46, "vibrations": "calculated", "log10_prefactor_per_second_at_250_C": 11.9}, "other_reactions": [{"equation": "NH₂* + aniline → NHPh* + NH₃", "r²SCAN+rVV10": {"reaction_energy_with_the_by_product_in_the_gas_eV": -0.27}}]}}, "inhibitor_layers": {"TiN(100)": {"form": "a layer of C₆H₆N from aniline, held by N–Ti bonds (aniline → C₆H₆N* + ½ H₂)", "doubts": ["Some of these results are doubtful; see the notes after them."], "molecules_in_the_cell": 8, "height_Å": 6.5, "bonds_to_the_face": {"N–Ti": {"for_each_molecule": 1.0, "mean_Å": 1.97}}, "share_of_the_face_hidden_from_above": 0.92, "widest_opening_from_above_Å": 0.9, "widest_opening_with_one_missing_Å": 2.0, "energy_of_adding_the_first_eV": {"r²SCAN+rVV10": -1.27, "rev-vdW-DF2": -0.99, "optB88-vdW": -1.19, "spread": "0.28 eV (22%)"}, "loss_by_H₂": {"equation": "C₆H₆N* + H₂ → aniline + H*", "note": "In r²SCAN+rVV10 its top is crossed far faster than this, and the rate is set by the escape of what leaves.", "reaction_energy_with_the_by_product_adsorbed_eV": {"r²SCAN+rVV10": -0.02, "rev-vdW-DF2": 0.06, "optB88-vdW": 0.09, "spread": "0.11 eV"}, "reaction_energy_with_the_by_product_in_the_gas_eV": {"r²SCAN+rVV10": 1.66, "rev-vdW-DF2": 1.6, "optB88-vdW": 1.86, "spread": "0.26 eV (16%)"}, "vibrations": "calculated", "log10_rate_per_molecule_per_second": {"r²SCAN+rVV10": [-11.3, -7.4, -4.8], "rev-vdW-DF2": [-10.7, -6.9], "optB88-vdW": [-13.8, -9.4, -6.5]}}, "notes_on_the_results": {"doubts": ["The program warned of the cell with 4 molecules (density in vacuum).", "The program warned of the cell with 5 molecules (density in vacuum).", "The program warned of the cell with 6 molecules (density in vacuum).", "The program warned of the cell with 7 molecules (density in vacuum).", "The program warned of the cell with 8 molecules (density in vacuum).", "The program warned of the cell with 9 molecules (density in vacuum).", "The program warned of the layer with a hole (density in vacuum)."]}}, "Si₃N₄": {"no_layer": "No layer was built, since by r²SCAN+rVV10 the whole molecule leaves within a second even at 100 °C, and no reaction that was found would leave a lasting product within an hour at 1 kPa and up to 400 °C."}}, "precursor_on_a_full_layer": {"TiN(100)": {"cell": "1.78 nm², with 264 atoms in the slab and its layer, 2×2 k-points and a cutoff of 510 eV", "not_searched": ["The clean face's reaction AlHMe₂ → AlMe₂* + H* wasn't searched here."], "whole_molecule": {"held_by": "bonding of its Al to an inhibitor's C", "shortest_distances_Å": {"its Al to an inhibitor's C": 2.48}, "height_of_its_Al_above_the_undisturbed_layer's_highest_heavy_atom_Å": 2.0, "bader_charge_of_the_bound_molecule_e": -0.01, "binding_energy_eV": {"r²SCAN+rVV10": -0.59, "rev-vdW-DF2": -0.46, "optB88-vdW": -0.6, "spread": "0.14 eV (24%)"}, "vibrations": "estimated", "desorption": {"log10_rate_constant_per_second": {"r²SCAN+rVV10": [12.6, "at once", "at once"], "rev-vdW-DF2": ["at once", "at once", "at once"], "optB88-vdW": [12.5, "at once", "at once"]}}}, "other_reactions": [{"equation": "AlHMe₂ → C₂H₆Al* + H*, by C–H scission, with the H going to the face's N", "doubts": ["Some of these results are doubtful; see the notes after them."], "r²SCAN+rVV10": {"reaction_energy_eV": 0.63}, "notes_on_the_results": {"doubts": ["At 250 °C its product mostly falls back.", "Its saddle wasn't followed down to the reactants and the products."]}}]}}, "precursor_on_a_layer_with_one_molecule_missing": {"TiN(100)": {"cell": "1.78 nm², with 251 atoms in the slab and its layer, 2×2 k-points and a cutoff of 510 eV", "not_searched": ["The clean face's reaction AlHMe₂ → AlMe₂* + H* wasn't searched here.", "The clean face's reaction AlHMe₂ → C₂H₆Al* + H*, by C–H scission, with the H going to the face's N wasn't searched here."], "whole_molecule": {"held_by": "bonding of its Al to an inhibitor's N, bonding of its H to the face's Ti and bonding of its C to the face's Ti", "shortest_distances_Å": {"its C to the face's Ti": 2.67, "its H to the face's Ti": 1.87, "its Al to an inhibitor's N": 2.0}, "height_of_its_Al_above_the_undisturbed_layer's_highest_heavy_atom_Å": -3.0, "bader_charge_of_the_bound_molecule_e": 0.12, "binding_energy_eV": {"r²SCAN+rVV10": -1.92, "rev-vdW-DF2": -1.69, "optB88-vdW": -1.83, "spread": "0.23 eV (12%)"}, "vibrations": "estimated", "desorption": {"log10_prefactor_per_second_at_250_C": 19.9, "log10_rate_constant_per_second": {"r²SCAN+rVV10": [1.3, 4.3], "rev-vdW-DF2": [-0.4, 6.1], "optB88-vdW": [-2.1, 2.1, 4.9]}}}, "other_reactions": [{"equation": "AlHMe₂ → C₂H₆Al* + H*, by C–H scission, on the face's metal atoms"}]}}, "comparison": {"about": "These are calculated steps on ideal slabs, and no forecast of whether or where a film grows, even where the methods agree. A rule that we built on such steps called 22 of 50 published cases of selective deposition rightly (44%), where always saying “no selectivity” gets 25. What follows comes from the same states as the rates above. The precursor's uptake is how often an empty site gains it for at least a second. Where the bound molecule stays that long, every collision is assumed to count, less any that a calculated saddle before that state turns back. Otherwise it's the collisions times the chance of its likeliest reaction that leaves its central atom there. It has a range where a product can fall back or carry that atom off, or where the whole molecule, if it ignored its neighbours, would fill most sites but leaves within a second, as the further step that uses that state up takes a second or no time. Where r²SCAN+rVV10 has a by-product leave within that second, its calculated exit is the further step, and gives no range. By our own criterion the inhibitor stays where a lone molecule takes the layer's form within 100 s at 100 Pa, and then can't return to the gas within a second. A form that loses an H to a metal, or an acidic one to a bare metallic nitride's N or a metal's adsorbed O (whose hop to the metal is assumed), stays instead unless it's over 0.2 eV uphill in free energy, with that H adsorbed or gone as H₂ at 0.1 Pa, and always where we lack the H's energy. The layer is then taken to be complete, unless heat removes one of its molecules, or takes one over the top of a scission on a metal (other than a β hydrogen's), within a second, which may only thin it, and the precursor then has no rate. Nor has it where a form that wouldn't last crosses such a top, or loses one of two fragments other than H, sooner than it returns to the gas. Otherwise, where no form stays the surface is taken to be clean, though a few molecules may still break there, and where only another form does, whose layer wasn't calculated, the precursor has no rate. A layer is full by our own cut-off on what a further molecule gains, and a missing molecule's site is as it was before the inhibitor came. Further bonds, cross-links and reactions of a molecule's leftover ligands are left out, and only a few sorts of loss were searched. A form that has given off a by-product is assumed not to return, though on a hydroxylated oxide it might, by taking a neighbouring OH's proton.", "the_inhibitor's_fate": {"TiN(100)": {"note": "These leave out its decomposition, which has no calculated rate.", "r²SCAN+rVV10": ["stays unless it decomposes", "stays unless it decomposes", "stays unless it decomposes"], "rev-vdW-DF2": ["stays unless it decomposes", "stays unless it decomposes", "stays unless it decomposes"], "optB88-vdW": ["stays unless it decomposes", "stays unless it decomposes", "stays unless it decomposes"]}, "Si₃N₄": {"r²SCAN+rVV10": ["reacts too slowly to stay", "reacts too slowly to stay", "reacts too slowly to stay"], "rev-vdW-DF2": ["reacts too slowly to stay", "reacts too slowly to stay", "reacts too slowly to stay"], "optB88-vdW": ["reacts too slowly to stay", "reacts too slowly to stay", "reacts too slowly to stay"], "HSE06-D3(BJ)": ["reacts too slowly to stay", "reacts too slowly to stay", "reacts too slowly to stay"], "ωB97M-V": ["reacts too slowly to stay", "reacts too slowly to stay", "reacts too slowly to stay"]}}, "log10_of_the_precursor's_uptake_on_TiN(100)_over_that_on_Si₃N₄": {"without the inhibitor": {"r²SCAN+rVV10": [0.0, 0.0, 0.0], "rev-vdW-DF2": [0.0, 0.0, "-3.3 to 0.0"], "optB88-vdW": [0.0, 0.0, "-2.6 to 0.0"], "spread": [0.0, 0.0, 3.3]}}, "at_250_C": {"the inhibitor": "By r²SCAN+rVV10, on TiN(100) the inhibitor stays unless it decomposes, and on Si₃N₄ it reacts too slowly to stay. On TiN(100) the layer's form lasts only if the H that it loses is carried off. On TiN(100) no rate is given for the layer's loss by heat.", "without the inhibitor": "By r²SCAN+rVV10, on TiN(100) the precursor binds by 2.6 eV and stays, and is assumed to be taken up at every collision, which is an upper limit, as any barrier on its way in is left out. On Si₃N₄ the precursor is taken up by reacting (N–H* + AlHMe₂ → N–AlMe₂* + H₂), at about 10^4 s⁻¹. Its calculated uptake is within tenfold on the two by all 3 methods. It's over 1 s⁻¹ on both by all 3 methods."}}, "run_times": {"about": "Measured hours of all the calculations that this pair draws on, most of which other records share. A card is a GPU.", "programs": ["dft", "dft", "PET-MAD-S 1.6.0", "simple-dftd3 1.7"], "r²SCAN+rVV10": {"core_hours": 1168.53}, "rev-vdW-DF2": {"core_hours": 176.5}, "optB88-vdW": {"core_hours": 193.72}, "HSE06-D3(BJ)": {"core_hours": 5.42, "card_hours": 0.05}, "ωB97M-V": {"core_hours": 38.59, "card_hours": 0.08}, "searches, and other runs": {"core_hours": 707.94, "card_hours": 0.24}}}